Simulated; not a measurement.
{"formula": "Sc2RuSnC", "space_group": "P4/mmm", "property": "electric field gradients and quadrupole couplings", "method": {"name": "r²SCAN", "program": "dft", "known_error": "In our tests on 74 crystals, 83 quadrupole couplings of various elements lay typically 10% from the measured ones, and within 25% four times in five, though small ones can be far off."}, "notes": ["The gradients are for atoms at rest. Vzz is the tensor's principal value of largest size. A coupling is the size of eQVzz/h, for the isotope's tabulated quadrupole moment Q (Stone, IAEA, INDC(NDS)-0833, 2021).", "Spin–orbit coupling is left out, which can move the gradients at and beside Sn. In our tests it moved some heavy elements' by next to nothing, and Bi's in Bi₂Se₃ by over half."], "caution": "Some of these results are doubtful; see the notes after them.", "structure": {"cell": {"a": 4.565, "c": 3.988}, "sites": [["Sc", "2e", 0, 0.5, 0.5], ["Ru", "1a", 0, 0, 0], ["Sn", "1c", 0.5, 0.5, 0], ["C", "1b", 0, 0, 0.5]], "relaxed_in": "r²SCAN", "starting_structure": "a calculated one from the Alexandria database"}, "values": {"sites": {"Sc": {"Vzz_1e21_V_per_m2": -7.79, "asymmetry": 0.55, "Vzz_axis": "at right angles to c (towards a neighbouring C)", "isotope": "45Sc", "quadrupole_coupling_size_MHz": 41.4, "highest_NQR_line_MHz": 8.6}, "Ru": {"Vzz_1e21_V_per_m2": -16.6, "asymmetry": 0.0, "isotope": "101Ru", "quadrupole_coupling_size_MHz": 185, "highest_NQR_line_MHz": 55.4}, "Sn": {"Vzz_1e21_V_per_m2": -15.0, "asymmetry": 0.0}, "C": {"Vzz_1e21_V_per_m2": -1.86, "asymmetry": 0.0}}}, "ground_state": {"method": "r²SCAN", "program": "dft", "energy_above_hull_meV_per_atom": 99, "magnetic_order": "none"}, "notes_on_the_results": {"notes": ["At Ru, Sn and C, a coarser mesh of k-points may change the gradient by up to a quarter, or by 0.04 × 10²¹ V/m² where it is small."]}, "run_times": {"this_property": ["r²SCAN single point with electric field gradients, 2 runs (5 atoms): 21 s (2,156 k-points) and 35 s (4,536 k-points) on 4 vCPUs (Intel Xeon)."]}}